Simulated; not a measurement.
{"material": "amorphous SiO₂/largely crystalline HfO₂ with an oxide layer of 50% Pr and 50% Ti, at 3.6×10¹⁴ cations/cm²", "family": "thinner and thicker dipole layers between amorphous silica and largely crystalline hafnia", "design": {"dopant": "Pr", "codopant": "Ti", "share": 50, "cations": 4}, "added_cations_1e14_per_cm2": {"Pr": 1.81, "Ti": 1.81}, "method": "Learned potentials made this structure. NEP89 quenched the two films, and PET-MAD relaxed them, and then, with every mass set to 25 u, melted the middle of the stack at 5000 K, held it at 3200 K for 4.5 ps, cooled it to 1400 K in 9 ps and then to 100 K, and relaxed it. r²SCAN in our DFT code at 500 eV (PAW, Γ point, dipole correction) then relaxed it for up to 12 steps, towards 0.12 eV/Å. Atoms tagged 0 stayed where the potentials put them, and those tagged 2 moved as one body. The undoped stacks' and crystalline oxides' values were calculated beforehand in our DFT code, with the same PAW files. A threshold shift is the vacuum step of a blank, which is the same stack with a layer of HfO₂, less this stack's. The learned potential is poor for open 4f shells, so it melted La in place of Pr, and only the DFT relaxation tells the two apart. There Pr is trivalent, with its 4f electrons held in the core, so their levels are left out of the gap. The blank's layer has as many cations as this one. What HSE06 adds to the blank is taken from a blank with eight. No cell was tested for whether bonds still join the silica to the hafnia.", "check_against_measurements": "At this dose the method failed its check. With La, Al and Y, mean shifts from the blank were 0.165 V off, where predicting no shift gives 0.166, though the three came out in the measured order. From the stack with no layer, which wasn't the check's zero, they were 0.05 V off. The measured values were interpolated or scaled from other doses, and the other elements and quantities are unchecked at this one. No measured shift was compared for Pr. Measured with Ti alone, in other stacks: about +0.25 V for 1 nm of its oxide (Maeng et al., Applied Physics Letters 96, 082905, 2010).", "limits": "There is no silicon channel, gate metal or fixed charge, and the layer was put at the interface by hand. The potentials have no explicit long-range electrostatics. PET-MAD's energies favour large dipoles more than r²SCAN's do, so it probably exaggerates differences between layers. The slab's free faces can set its gap. The melt's height is fixed by an assumed volume for each oxide, which the added thickness mostly repeats.", "note": "This is one small glass. Its step scatters from glass to glass by 0.6 to 1.2 V, depending on the layer, so only the mean of many is a prediction. A state's shares are as our DFT code divides it among the atoms, and another division would give other shares.", "caution": "Some of these results are doubtful; see the notes after them.", "zero_of_the_shifts": "The blank only adds HfO₂ to HfO₂, which should shift nothing, yet its vacuum step lies 0.21 ± 0.05 V from that of the stack with no layer, for an unknown cause. So the zero of these shifts is unsure by about that much, and those from the blank were mostly more negative than the measured ones.", "threshold_shift_of_all_cells_V": {"mean": -0.266, "standard_error": 0.067, "cells": 128, "mean_from_the_stack_with_no_layer": -0.053}, "r2SCAN": {"vacuum_step_hafnia_less_silica_eV": -1.525, "slab_gap_eV": 3.37, "highest_filled_state_shares": {"O": 0.92, "Si": 0.01, "Hf": 0.04, "Pr": 0.03, "Ti": 0.0}, "lowest_empty_state_shares": {"O": 0.22, "Si": 0.01, "Hf": 0.02, "Pr": 0.0, "Ti": 0.76}, "threshold_shift_V": -0.046, "largest_force_left_eV_per_angstrom": 0.09, "dopants": {"Pr": {"effective_coordination_number": 4.39, "oxygen_bond_angstrom": 2.329, "share_of_its_oxygens_on_Si": 0.55, "share_of_its_oxygens_on_Hf": 0.45}, "Ti": {"effective_coordination_number": 3.95, "oxygen_bond_angstrom": 1.841, "share_of_its_oxygens_on_Si": 0.5, "share_of_its_oxygens_on_Hf": 0.5}}, "Si_O_Si_bridges": 44, "oxygens_on_one_Si": 8, "O_O_bonds": 0}, "structure_from_the_learned_potentials": {"cell_angstrom": [10.5, 10.5, 28.0], "elements": "O O O O O Si Si O O O O O O O Si O O Si O O O Si Si Si Si O O Si O O O Si O Si O O O O O O O Si O O O Si O Si O O Si Si O O Si O Si O O Si Si O O O Si O Si O O Si O Si Hf Hf Hf Hf Hf O O O O Hf O O Hf O Hf Hf Hf O O O O Hf O Hf O O O O O O O O O O O O O O O Hf Hf O Hf O Hf O O O Hf O Hf O O O O Hf O Hf O Hf Hf Hf O O O O O O O O O Hf Pr O O O O O Ti Pr O Ti O", "tags": "11101111001111100001111010001011000001101101100001000001001011000110000121212121212221212211122211122221221121121221221211112211111121221221221111111111111", "positions_angstrom": [[5.844, 8.439, 13.455], [2.291, 8.152, 10.745], [2.054, 4.699, 10.242], [6.349, 4.383, 5.906], [7.096, 8.829, 9.622], [4.714, 7.31, 13.112], [1.656, 4.034, 11.68], [5.202, 6.586, 11.719], [3.03, 7.819, 6.258], [0.044, 4.913, 8.637], [10.231, 0.168, 10.299], [8.434, 2.712, 14.847], [8.687, 9.462, 11.975], [7.163, 4.686, 11.433], [1.84, 8.238, 12.3], [4.617, 9.996, 6.427], [5.6, 1.878, 5.912], [1.66, 4.864, 8.693], [2.139, 3.711, 7.661], [2.762, 4.553, 12.788], [7.841, 0.132, 14.316], [7.712, 3.211, 11.003], [2.487, 9.17, 9.521], [7.954, 4.515, 6.17], [6.581, 6.134, 11.003], [3.749, 8.804, 8.607], [10.024, 2.492, 7.592], [2.183, 3.877, 6.04], [6.603, 2.636, 10.022], [4.959, 3.397, 7.986], [1.009, 9.709, 12.435], [8.418, 1.574, 13.691], [3.728, 3.622, 5.61], [8.817, 10.15, 6.307], [9.662, 0.844, 5.575], [1.021, 2.878, 5.444], [1.15, 9.013, 8.605], [7.798, 2.262, 12.323], [6.425, 6.369, 9.395], [2.187, 6.271, 8.098], [0.247, 4.26, 12.408], [3.073, 1.387, 11.02], [5.723, 0.973, 8.385], [9.585, 8.248, 9.883], [2.602, 0.195, 10.022], [6.803, 7.678, 8.457], [1.872, 5.429, 5.631], [10.202, 9.527, 9.089], [5.679, 7.827, 7.288], [3.269, 8.058, 13.066], [5.149, 3.364, 6.358], [10.038, 2.383, 5.964], [9.385, 9.998, 7.808], [8.171, 4.303, 7.786], [5.798, 0.552, 6.803], [4.079, 2.283, 10.141], [9.48, 3.697, 8.534], [8.848, 3.365, 5.424], [9.897, 1.055, 13.015], [4.233, 8.568, 7.093], [8.242, 8.443, 10.757], [9.055, 3.267, 10.056], [7.244, 10.468, 6.423], [8.555, 5.945, 5.654], [9.135, 7.288, 6.373], [1.807, 2.4, 11.407], [5.321, 2.334, 9.146], [8.223, 7.359, 7.732], [0.26, 7.228, 6.551], [1.817, 6.752, 6.586], [8.934, 8.699, 5.572], [10.093, 10.35, 11.906], [1.011, 1.386, 22.14], [5.459, 4.918, 18.319], [3.605, 3.136, 21.055], [0.007, 8.378, 18.419], [8.854, 6.636, 21.031], [3.911, 1.25, 17.002], [2.489, 4.885, 20.759], [6.407, 10.021, 18.568], [7.734, 4.887, 20.747], [2.915, 3.102, 17.121], [4.976, 3.14, 22.528], [7.418, 10.13, 22.565], [6.27, 1.384, 22.151], [9.185, 1.214, 16.91], [3.606, 6.638, 21.052], [7.879, 2.94, 16.88], [8.852, 10.136, 21.03], [2.163, 3.134, 22.576], [9.582, 5.442, 16.555], [3.06, 3.217, 15.103], [3.912, 6.602, 18.925], [6.271, 4.886, 22.148], [10.22, 3.136, 22.506], [1.015, 4.883, 22.141], [9.08, 10.137, 18.929], [6.664, 1.347, 16.804], [1.108, 6.675, 18.808], [5.016, 1.392, 20.569], [5.016, 8.386, 20.568], [7.419, 6.636, 22.562], [2.161, 6.636, 22.568], [3.89, 10.098, 18.949], [7.735, 8.385, 20.744], [10.263, 1.389, 20.55], [1.117, 10.12, 18.54], [9.324, 3.206, 18.631], [10.263, 8.39, 20.552], [6.456, 3.111, 18.518], [4.098, 4.963, 16.84], [6.272, 8.383, 22.146], [7.976, 6.72, 16.798], [7.419, 3.137, 22.564], [1.015, 8.387, 22.139], [6.407, 6.812, 18.197], [3.604, 10.139, 21.051], [4.975, 10.139, 22.523], [1.618, 4.597, 17.623], [2.16, 10.136, 22.572], [2.614, 9.96, 17.1], [9.029, 6.647, 18.818], [5.283, 1.344, 18.432], [3.876, 8.306, 16.957], [10.222, 6.637, 22.506], [4.975, 6.638, 22.528], [2.131, 10.324, 15.291], [5.139, 8.381, 18.482], [1.34, 1.928, 17.281], [2.537, 6.557, 17.298], [6.729, 8.737, 16.144], [10.355, 5.07, 18.409], [8.852, 3.137, 21.032], [10.427, 1.278, 18.447], [2.487, 1.388, 20.756], [10.263, 4.884, 20.554], [7.019, 4.826, 16.783], [2.49, 8.39, 20.758], [5.013, 4.891, 20.568], [1.385, 8.21, 16.919], [10.219, 10.142, 22.505], [7.734, 1.385, 20.753], [9.104, 8.496, 16.963], [7.872, 10.173, 17.199], [1.927, 1.411, 13.918], [3.552, 0.874, 12.44], [3.948, 3.134, 18.892], [7.779, 7.121, 11.54], [4.699, 6.14, 14.235], [0.754, 7.193, 12.789], [3.298, 4.967, 14.491], [10.242, 5.76, 14.069], [8.231, 7.19, 14.705], [7.307, 8.774, 14.408], [1.992, 5.913, 15.278]]}, "structure_after_r2SCAN": {"cell_angstrom": [10.5, 10.5, 28.0], "elements": "O O O O O Si Si O O O O O O O Si O O Si O O O Si Si Si Si O O Si O O O Si O Si O O O O O O O Si O O O Si O Si O O Si Si O O Si O Si O O Si Si O O O Si O Si O O Si O Si Hf Hf Hf Hf Hf O O O O Hf O O Hf O Hf Hf Hf O O O O Hf O Hf O O O O O O O O O O O O O O O Hf Hf O Hf O Hf O O O Hf O Hf O O O O Hf O Hf O Hf Hf Hf O O O O O O O O O Hf Pr O O O O O Ti Pr O Ti O", "tags": "11101111001111100001111010001011000001101101100001000001001011000110000121212121212221212211122211122221221121121221221211112211111121221221221111111111111", "positions_angstrom": [[5.921, 8.51, 13.264], [2.364, 8.212, 10.729], [2.078, 4.712, 10.221], [6.349, 4.383, 5.906], [7.095, 8.818, 9.632], [4.775, 7.367, 13.007], [1.818, 4.027, 11.661], [5.212, 6.613, 11.621], [3.03, 7.819, 6.258], [0.044, 4.913, 8.637], [10.215, 0.176, 10.279], [8.523, 2.801, 14.65], [8.708, 9.428, 11.978], [7.139, 4.65, 11.418], [1.896, 8.28, 12.271], [4.617, 9.996, 6.427], [5.6, 1.878, 5.912], [1.66, 4.864, 8.693], [2.139, 3.711, 7.661], [3.03, 4.606, 12.598], [7.952, 0.147, 14.316], [7.736, 3.2, 10.96], [2.494, 9.211, 9.494], [7.954, 4.515, 6.17], [6.595, 6.106, 10.957], [3.749, 8.804, 8.607], [10.024, 2.492, 7.592], [2.183, 3.877, 6.04], [6.707, 2.663, 9.89], [4.959, 3.397, 7.986], [1.035, 9.732, 12.396], [8.462, 1.581, 13.6], [3.728, 3.622, 5.61], [8.817, 10.15, 6.307], [9.662, 0.844, 5.575], [1.021, 2.878, 5.444], [1.15, 9.013, 8.605], [7.776, 2.174, 12.226], [6.451, 6.34, 9.354], [2.187, 6.271, 8.098], [0.47, 4.133, 12.524], [3.151, 1.359, 10.985], [5.723, 0.973, 8.385], [9.6, 8.241, 9.879], [2.619, 0.255, 9.926], [6.803, 7.678, 8.457], [1.872, 5.429, 5.631], [10.202, 9.527, 9.089], [5.679, 7.827, 7.288], [3.321, 8.082, 13.04], [5.149, 3.364, 6.358], [10.038, 2.383, 5.964], [9.385, 9.998, 7.808], [8.171, 4.303, 7.786], [5.798, 0.552, 6.803], [4.197, 2.286, 10.201], [9.48, 3.697, 8.534], [8.848, 3.365, 5.424], [9.935, 1.071, 12.939], [4.233, 8.568, 7.093], [8.254, 8.413, 10.743], [9.114, 3.29, 10.078], [7.244, 10.468, 6.423], [8.555, 5.945, 5.654], [9.135, 7.288, 6.373], [1.914, 2.4, 11.365], [5.365, 2.344, 9.13], [8.223, 7.359, 7.732], [0.26, 7.228, 6.551], [1.817, 6.752, 6.586], [8.934, 8.699, 5.572], [10.114, 10.331, 11.873], [1.209, 1.418, 21.818], [5.586, 4.942, 18.028], [3.804, 3.168, 20.734], [0.163, 8.421, 18.088], [9.052, 6.668, 20.71], [4.065, 1.271, 16.715], [2.687, 4.917, 20.438], [6.591, 10.055, 18.234], [7.932, 4.919, 20.426], [3.064, 3.102, 16.831], [5.174, 3.172, 22.207], [7.617, 10.162, 22.244], [6.469, 1.417, 21.83], [9.346, 1.278, 16.6], [3.805, 6.67, 20.731], [8.037, 3.035, 16.68], [9.05, 10.168, 20.709], [2.361, 3.166, 22.255], [9.668, 5.369, 16.309], [3.164, 3.201, 14.831], [4.085, 6.614, 18.606], [6.469, 4.918, 21.827], [10.419, 3.168, 22.185], [1.213, 4.916, 21.82], [9.252, 10.177, 18.586], [6.827, 1.431, 16.549], [1.264, 6.71, 18.503], [5.214, 1.424, 20.248], [5.214, 8.418, 20.247], [7.618, 6.668, 22.241], [2.36, 6.668, 22.247], [4.081, 10.114, 18.634], [7.933, 8.418, 20.423], [10.461, 1.422, 20.229], [1.286, 10.157, 18.203], [9.489, 3.232, 18.376], [10.462, 8.422, 20.23], [6.63, 3.166, 18.28], [4.231, 4.955, 16.51], [6.47, 8.416, 21.825], [8.092, 6.739, 16.583], [7.617, 3.169, 22.243], [1.213, 8.419, 21.818], [6.573, 6.82, 17.982], [3.802, 10.171, 20.73], [5.173, 10.171, 22.202], [1.789, 4.601, 17.383], [2.358, 10.169, 22.251], [2.782, 9.964, 16.781], [9.204, 6.687, 18.504], [5.461, 1.37, 18.125], [4.035, 8.306, 16.649], [10.42, 6.669, 22.185], [5.173, 6.67, 22.207], [2.228, 10.282, 15.018], [5.333, 8.424, 18.147], [1.46, 1.969, 16.908], [2.694, 6.582, 17.013], [6.834, 8.684, 15.937], [10.54, 5.09, 18.13], [9.05, 3.169, 20.71], [10.592, 1.305, 18.123], [2.686, 1.42, 20.435], [10.461, 4.916, 20.232], [7.105, 4.874, 16.507], [2.688, 8.422, 20.437], [5.212, 4.923, 20.247], [1.536, 8.213, 16.614], [10.417, 10.174, 22.184], [7.933, 1.418, 20.432], [9.254, 8.524, 16.632], [8.037, 10.234, 16.833], [1.895, 1.488, 13.773], [3.567, 0.786, 12.395], [4.126, 3.175, 18.584], [7.81, 7.074, 11.497], [4.852, 6.219, 14.144], [0.803, 7.217, 12.669], [3.484, 4.984, 14.328], [10.338, 5.762, 13.975], [8.317, 7.161, 14.475], [7.411, 8.743, 14.201], [2.106, 5.892, 15.041]]}, "notes_on_the_results": {"known_limit": "Where our DFT code holds a lanthanide's 4f shell in the core, it uses pslibrary's PAW files with an added f projector. That projector was set by agreement with VASP, so a repeat in VASP isn't wholly independent. "}, "run_times": ["melt and quench of 2 cells with the learned potential PET-MAD, 64 runs (155 atoms): 2,982 to 7,378 s each on 4 vCPUs (AMD EPYC, Intel Xeon).", "r²SCAN relaxation in our DFT code, 128 runs (155 atoms): 131 to 1,157 s each on 16 vCPUs (AMD EPYC, Intel Xeon).", "HSE06 single point in our DFT code, 4 runs (155 atoms): 582 to 663 s each on 16 vCPUs (AMD EPYC)."]}